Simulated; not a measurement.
{"formula": "C22H24Cd2N10O12S2", "space_group": "P-1", "property": "refractive index and optical absorption", "method": {"name": "r²SCAN+rVV10 by independent particles, moved to HSE06's gap, without excitons, local fields, phonons or spin–orbit coupling", "program": "dft", "known_error": "In our tests on 54 crystals with direct gaps over 1.2 eV, it missed the refractive index measured below the gap by 3% on average, while Abbe numbers were about a quarter too high, and absorption near the edge was often only half the measured."}, "notes": ["Local fields would lower the index and the absorption most for light polarised perpendicular to its chains.", "The nitrate ion also absorbs light near 4.1 eV, by an excitation within the ion, which a band gap leaves out (in water at 303 nm: Holliman et al., 2017, Sci. Rep. 7, 11105).", "Coordinates of k are in the reciprocal axes of the conventional cell.", "The remaining notes are on the crystal's structure and ground state.", "The gap in r²SCAN+rVV10 is typically 20 to 30% too narrow, by our tests."], "values": {"refractive_index_at_long_wavelengths": 1.72, "electronic_permittivity": 2.94, "refractive_index_at_589_nm": 1.75, "refractive_index_at_589_nm_by_polarisation": {"at 43° from c": 1.66, "at 20° from a": 1.77, "at 44° from b": 1.81}, "birefringence_at_long_wavelengths": 0.139, "birefringence_at_589_nm": 0.153, "abbe_number": 33, "onset_of_direct_absorption_at_1_per_μm_eV": 4.78, "onset_above_band_gap_eV": 0.26, "onset_of_direct_absorption_at_10_per_μm_eV": 5.38, "direct_absorption_at_589_nm_per_μm": 0, "efficiency_of_an_ideal_solar_cell_0.5_μm_thick_by_direct_absorption_percent": 0.0}, "structure": {"cell": {"a": 8.754, "b": 9.49, "c": 9.756, "alpha": 74.52, "beta": 79.7, "gamma": 76.89}, "sites": [["Cd", "2i", 0.0638, 0.1218, 0.1173], ["C", "2i", 0.1622, 0.5868, 0.5465], ["C", "2i", 0.19, 0.0533, 0.428], ["C", "2i", 0.2149, 0.4081, 0.1599], ["C", "2i", 0.2453, 0.2771, 0.2856], ["C", "2i", 0.2827, 0.0534, 0.5288], ["C", "2i", 0.3024, 0.63, 0.4584], ["C", "2i", 0.3438, 0.2834, 0.3805], ["C", "2i", 0.3615, 0.171, 0.5041], ["C", "2i", 0.3567, 0.3054, 0.9112], ["C", "2i", 0.4121, 0.9032, 0.0807], ["C", "2i", 0.4283, 0.1443, 0.9634], ["O", "2i", 0.0653, 0.2859, 0.7361], ["O", "2i", 0.0755, 0.8722, 0.2727], ["O", "2i", 0.0984, 0.0627, 0.8751], ["O", "2i", 0.1709, 0.7454, 1.0052], ["O", "2i", 0.1892, 0.7679, 0.7763], ["O", "2i", 0.3925, 0.656, 0.8904], ["N", "2i", 0.0296, 0.1624, 0.778], ["N", "2i", 0.1704, 0.1628, 0.3092], ["N", "2i", 0.2539, 0.7218, 0.8911], ["N", "2i", 0.3423, 0.0456, 0.0443], ["N", "2i", 0.4155, 0.6624, 0.3875], ["H", "2i", 0.0601, 0.6392, 0.4888], ["H", "2i", 0.1122, 0.4887, 0.1913], ["H", "2i", 0.1298, 0.9618, 0.4408], ["H", "2i", 0.1468, 0.6225, 0.6465], ["H", "2i", 0.174, 0.4661, 0.5705], ["H", "2i", 0.2935, 0.9616, 0.6225], ["H", "2i", 0.3147, 0.4659, 0.1293], ["H", "2i", 0.3403, 0.825, 0.1465], ["H", "2i", 0.3382, 0.3245, 0.7993], ["H", "2i", 0.4065, 0.375, 0.3565], ["H", "2i", 0.4375, 0.1759, 0.5783], ["H", "2i", 0.4391, 0.3755, 0.9129], ["S", "2i", 0.1668, 0.3769, 0.9986]], "relaxed_in": "r²SCAN+rVV10", "starting_structure": "a measured one from the Crystallography Open Database"}, "ground_state": {"method": "r²SCAN+rVV10", "program": "dft", "energy_above_hull_meV_per_atom": 447, "magnetic_order": "none"}, "notes_on_the_results": {"notes": ["Every transition is moved up by 1.25 eV, which makes the least direct gap 4.53 eV, as in HSE06. That is also its band gap.", "The transition across r²SCAN+rVV10's least direct gap, at the zone-boundary point k = (0, 0.5, 0), is weak: its Kane energy 2|p|²/m is 0.01 eV, as a mean over polarisations. The first transition at that point whose mean Kane energy is 1 eV or more lies 1.26 eV higher.", "Some polarisation reaches 1 per μm at 4.53 eV, and each has done so by 5.00 eV. But they don't all reach it at once until 5.15 eV.", "Up to 12 eV, the mean ε₂, smoothed by 0.1 eV, has peaks of 1.4 at 5.4 eV, 2.1 at 6.0 eV, 5.0 at 6.9 eV and 3.3 at 9.5 eV.", "The onsets share the error of HSE06's gap. In our tests on crystals other than halides to which it gave 4 to 6 eV, HSE06 missed 14 measured band gaps by 0.4 eV on average, nearly always too narrow, and 28 edges of absorption by as much, either way.", "The remaining notes are on the crystal's structure and ground state.", "Its volume ends 6% smaller than in the measured structure from which it began. The calculation leaves out thermal and zero-point expansion."]}, "run_times": {"this_property": ["HSE06 single point with band energies (72 atoms, 8 k-points, bands at 5 k-points): 35 s on 32 vCPUs (AMD EPYC).", "r²SCAN+rVV10 single point with independent-particle optics (72 atoms, 24 k-points, 322 bands, k·p interpolation between the k-points): 68 s on 16 vCPUs (AMD EPYC).", "r²SCAN+rVV10 single point with independent-particle optics (72 atoms, 24 k-points, 1 k-point for the optics, 102 empty bands): 54 s on 16 vCPUs (AMD EPYC).", "Together these used 51 vCPU-minutes."]}}